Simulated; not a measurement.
{"formula": "Mg6Sn2Si", "space_group": "Immm", "property": "Seebeck coefficient against doping and temperature", "of": {"carriers": "holes"}, "method": {"name": "Boltzmann equation at a constant relaxation time, on r²SCAN's bands with spin–orbit coupling", "program": "The DFT code and BoltzTraP2 26.3.1", "known_error": "In our tests on 18 doped crystals with gaps under 1 eV in r²SCAN, it missed 76 measured coefficients by 24 μV/K in the median, and nine in ten by under 100."}, "notes": ["BoltzTraP2 interpolated the bands from 698 k-points that symmetry leaves distinct, and misses further points near the edges by about 2 meV.", "Each mass is that of one parabolic band with as many holes and the same conductivity or Seebeck coefficient. Those are of the holes alone, and count the undoped crystal's own among them.", "The values without an axis are for grains of all orientations side by side.", "While one sign of carrier conducts, the coefficient depends on how the relaxation time changes with energy, and not on its length. The second set of values has scattering in proportion to the density of states, which in doped crystals missed measurements by more, nearly always falling short, and sometimes had the wrong sign.", "Doping only moves the Fermi level in the static crystal's bands, which is crude at 10²¹ per cm³. Phonon drag and polarons are left out, and whether the crystal can be so doped or so heated isn't calculated."], "caution": "Some of these results are doubtful; see the notes after them.", "structure": {"cell": {"a": 4.684, "b": 6.629, "c": 14.027}, "sites": [["Mg", "4g", 0, 0.2629, 0], ["Mg", "8l", 0, 0.2428, 0.3399], ["Sn", "4i", 0, 0, 0.1662], ["Si", "2c", 0.5, 0.5, 0]], "relaxed_in": "r²SCAN", "starting_structure": "a calculated one from the Materials Project"}, "values": {"net_doping_per_cm3": [1e+18, 1e+19, 1e+20, 1e+21], "seebeck_coefficient_microvolt_per_K": {"300 K": [348, 226, 110, 35], "600 K": [-86, 136, 188, 69], "900 K": [-100, -50, 186, 99]}, "seebeck_coefficient_with_scattering_by_density_of_states_microvolt_per_K": {"300 K": [266, 121, 43, 19], "600 K": [35, 131, 97, 37], "900 K": [-13, 17, 115, 54]}, "seebeck_coefficient_by_axis_microvolt_per_K": {"a": {"300 K": [333, 212, 101, 30], "600 K": [-59, 142, 178, 60], "900 K": [-74, -26, 181, 88]}, "b": {"300 K": [370, 234, 110, 38], "600 K": [-78, 148, 189, 72], "900 K": [-104, -52, 188, 101]}, "c": {"300 K": [369, 268, 131, 40], "600 K": [-157, 103, 211, 79], "900 K": [-143, -91, 195, 113]}}, "conductivity_over_relaxation_time_1e18_per_ohm_m_s": {"300 K": [0.092, 0.81, 7.1, 60], "600 K": [1.0, 1.2, 6.9, 60], "900 K": [4.4, 4.3, 7.4, 58]}, "conductivity_over_relaxation_time_by_axis_1e18_per_ohm_m_s": {"a": {"300 K": [0.16, 1.4, 11, 79], "600 K": [1.5, 1.8, 10, 77], "900 K": [5.9, 5.8, 10, 74]}, "b": {"300 K": [0.078, 0.7, 6.5, 56], "600 K": [0.88, 1.0, 6.3, 56], "900 K": [4.0, 3.9, 6.8, 55]}, "c": {"300 K": [0.035, 0.33, 4.1, 46], "600 K": [0.67, 0.7, 4.3, 46], "900 K": [3.3, 3.2, 5.1, 47]}}, "undoped_seebeck_coefficient_microvolt_per_K": {"300 K": -115, "600 K": -116, "900 K": -105}, "undoped_seebeck_coefficient_with_scattering_by_density_of_states_microvolt_per_K": {"300 K": 76, "600 K": 17, "900 K": -16}, "undoped_seebeck_coefficient_by_axis_microvolt_per_K": {"a": {"300 K": -122, "600 K": -87, "900 K": -79}, "b": {"300 K": -30, "600 K": -109, "900 K": -109}, "c": {"300 K": -219, "600 K": -187, "900 K": -148}}, "undoped_conductivity_over_relaxation_time_1e18_per_ohm_m_s": {"300 K": 0.038, "600 K": 1.0, "900 K": 4.4}, "undoped_conductivity_over_relaxation_time_by_axis_1e18_per_ohm_m_s": {"a": {"300 K": 0.071, "600 K": 1.5, "900 K": 5.9}, "b": {"300 K": 0.027, "600 K": 0.89, "900 K": 4.0}, "c": {"300 K": 0.017, "600 K": 0.69, "900 K": 3.3}}, "undoped_carriers_of_each_sign_per_cm3": {"300 K": 1.9e+17, "600 K": 5.7e+18, "900 K": 2.5e+19}, "fermi_level_below_the_valence_band_top_eV": {"300 K": [-0.04, 0.02, 0.13, 0.38], "600 K": [-0.07, -0.03, 0.1, 0.37], "900 K": [-0.07, -0.06, 0.05, 0.36]}, "conductivity_mass_in_electron_masses": {"300 K": [0.33, 0.35, 0.4, 0.47], "600 K": [0.39, 0.39, 0.41, 0.47], "900 K": [0.42, 0.42, 0.43, 0.48]}, "seebeck_mass_in_electron_masses": {"300 K": [0.49, 0.56, 0.87, 1.2], "600 K": [0.8, 0.82, 0.96, 1.2], "900 K": [0.98, 0.99, 1.0, 1.2]}, "highest_power_factor_over_relaxation_time_1e10_W_per_m_K2_s": {"300 K": 10, "600 K": 32, "900 K": 59}, "doping_at_that_power_factor_per_cm3": {"300 K": 3e+20, "600 K": 4e+20, "900 K": 7e+20}, "seebeck_coefficient_at_that_power_factor_microvolt_per_K": {"300 K": 70, "600 K": 110, "900 K": 119}, "with_a_coefficient_of_at_least_100_microvolt_per_K": {"highest_power_factor_over_relaxation_time_1e10_W_per_m_K2_s": {"300 K": 9.0}, "doping_at_that_power_factor_per_cm3": {"300 K": 1e+20}, "seebeck_coefficient_at_that_power_factor_microvolt_per_K": {"300 K": 101}}, "gap_of_these_bands_eV": 0.19}, "ground_state": {"method": "r²SCAN", "program": "dft", "energy_above_hull_meV_per_atom": 11, "magnetic_order": "none"}, "notes_on_the_results": {"notes": ["The undoped crystal's own electrons and holes change the coefficient by 10 μV/K or more up to 10¹⁸ per cm³ at 300 K, up to 10¹⁹ at 600 K and up to 10²⁰ at 900 K, and the second set's often at heavier doping and lower temperature too. Those values, of which some even have their sign reversed, hang on the gap, and on giving electrons and holes the same relaxation time. r²SCAN usually makes a gap too narrow. HSE06 gives these bands a gap of 0.26 eV.", "The bands have a gap of 0.19 eV, against a gap of 0.29 eV without spin–orbit coupling.", "Within 0.3 eV of their top, the valence bands have maxima at Γ (one valley) and at Γ (one valley, 0.07 eV lower).", "The undoped values hang on the gap, and the coefficient above all on the assumption that electrons and holes have the same relaxation time. At 300 and 600 K the two sets disagree even in its sign, so the bands alone don't settle it.", "The highest power factor is sought among the dopings of 10¹⁷ to 10²¹ per cm³ that give the coefficient the carriers' own sign, and leave the Fermi level within 0.5 eV of the gap. At 300 K its coefficient is under 100 μV/K in size, so the carriers' own conduction of heat would leave a poor thermoelectric.", "The remaining notes are on the crystal's structure and ground state.", "In r²SCAN, a gap as narrow as this crystal's is often half the real one, or less."]}, "run_times": {"this_property": ["r²SCAN+SOC single point with band energies, 4 runs (9 atoms, 72 k-points): from 8 s (bands at 40 k-points) to 49 s (bands at 254 k-points) on 16 vCPUs, summing to 99 s.", "BoltzTraP2, band interpolation and Boltzmann transport (9 atoms, 9 bands, 698 irreducible k-points): 20 s on 4 vCPUs (Intel Xeon).", "BoltzTraP2, band interpolation and search for valleys (9 atoms, 9 bands, 698 irreducible k-points): 18 s on 4 vCPUs (Intel Xeon).", "Together these used 29 vCPU-minutes."]}}